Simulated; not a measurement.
{"formula": "C6H5OF", "space_group": "P2_1", "property": "electric field gradients and quadrupole couplings", "method": {"name": "r²SCAN+rVV10", "program": "dft", "known_error": "In our tests on 74 crystals, 83 quadrupole couplings of various elements lay typically 10% from the measured ones, and within 25% four times in five, though small ones can be far off."}, "notes": ["The gradients are for atoms at rest. Vzz is the tensor's principal value of largest size. A coupling is the size of eQVzz/h, for the isotope's tabulated quadrupole moment Q (Stone, IAEA, INDC(NDS)-0833, 2021). A site's number counts its element's sites in the structure's order.", "Our tests had no ²H. Where water or a CH₃, NH₃ or NH₄ group turns, a measured coupling is an average, and can be far smaller.", "The remaining notes are on the crystal's structure and ground state.", "In a crystal of molecules, the gap in r²SCAN+rVV10 was typically 35 to 45% narrower than by G₀W₀ in our tests."], "caution": "Some of these results are doubtful; see the notes after them.", "structure": {"cell": {"a": 5.565, "b": 4.995, "c": 8.952, "beta": 106.48}, "sites": [["C", "2a", 0.0375, 0, 0.3484], ["C", "2a", 0.0994, 0.8705, 0.8939], ["C", "2a", 0.1387, 0.3817, 0.2102], ["C", "2a", 0.197, 0.4969, 0.7587], ["C", "2a", 0.2061, 0.1958, 0.3308], ["C", "2a", 0.2717, 0.6773, 0.8801], ["H", "2a", 0.0859, 0.8555, 0.4426], ["H", "2a", 0.1493, 1.0133, 0.9889], ["H", "2a", 0.2735, 0.5303, 0.1981], ["H", "2a", 0.4573, 0.666, 0.9609], ["H", "2a", 0.4801, 0.0471, 0.4918], ["O", "2a", 0.4408, 0.2135, 0.4315], ["F", "2a", 0.361, 0.3063, 0.7434]], "relaxed_in": "r²SCAN+rVV10", "starting_structure": "a measured one from the Crystallography Open Database"}, "values": {"sites": {"C1": {"Vzz_1e21_V_per_m2": 1.27, "asymmetry": 0.02}, "C2": {"Vzz_1e21_V_per_m2": 3.14, "asymmetry": 0.03}, "C3": {"Vzz_1e21_V_per_m2": 1.84, "asymmetry": 0.3}, "C4": {"Vzz_1e21_V_per_m2": -4.48, "asymmetry": 0.81}, "C5": {"Vzz_1e21_V_per_m2": -3.6, "asymmetry": 0.13}, "C6": {"Vzz_1e21_V_per_m2": 1.67, "asymmetry": 0.31}, "H1": {"Vzz_1e21_V_per_m2": 2.85, "asymmetry": 0.09, "isotope": "2H", "quadrupole_coupling_size_MHz": 0.197, "highest_NQR_line_MHz": 0.152}, "H2": {"Vzz_1e21_V_per_m2": 2.84, "asymmetry": 0.06, "isotope": "2H", "quadrupole_coupling_size_MHz": 0.196, "highest_NQR_line_MHz": 0.15}, "H3": {"Vzz_1e21_V_per_m2": 2.89, "asymmetry": 0.08, "isotope": "2H", "quadrupole_coupling_size_MHz": 0.2, "highest_NQR_line_MHz": 0.154}, "H4": {"Vzz_1e21_V_per_m2": 2.93, "asymmetry": 0.08, "isotope": "2H", "quadrupole_coupling_size_MHz": 0.203, "highest_NQR_line_MHz": 0.156}, "H5": {"Vzz_1e21_V_per_m2": 3.36, "asymmetry": 0.18, "isotope": "2H", "quadrupole_coupling_size_MHz": 0.232, "highest_NQR_line_MHz": 0.184}, "O": {"Vzz_1e21_V_per_m2": 14.8, "asymmetry": 0.91, "Vzz_axis": "at 46° to the line to its nearest atom, an H", "isotope": "17O", "quadrupole_coupling_size_MHz": 9.19, "highest_NQR_line_MHz": 2.47}, "F": {"Vzz_1e21_V_per_m2": 27.3, "asymmetry": 0.16}}}, "ground_state": {"method": "r²SCAN+rVV10", "program": "dft", "energy_above_hull_meV_per_atom": 235, "magnetic_order": "none"}, "notes_on_the_results": {"notes": ["By Löwdin's projections, O's p orbital along the axis of Vzz holds 1.34 electrons, and the two across it 1.76 each on average. These counts move charge from anions to cations, so they compare only between sites with like neighbours, and to about 0.03 electron. In our tests such counts followed large changes of a gradient, but not always those of about 10%.", "Where the asymmetry is near 1, Vzz's sign and axis say little.", "The remaining notes are on the crystal's structure and ground state.", "Its volume ends 6% smaller than in the measured structure from which it began. The calculation leaves out thermal and zero-point expansion."]}, "run_times": {"this_property": ["r²SCAN+rVV10 single point with electric field gradients (26 atoms, 180 k-points): 13 s on 16 vCPUs (AMD EPYC).", "r²SCAN+rVV10 single point (26 atoms, 180 k-points): 15 s on 16 vCPUs (AMD EPYC).", "Together these used 7.5 vCPU-minutes."]}}